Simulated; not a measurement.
{"formula": "Sn2SeS3", "space_group": "R-3m", "property": "relaxed structure and formation energy", "method": {"name": "r²SCAN+rVV10", "program": "dft", "known_error": "On layered crystals in our tests, it missed measured formation enthalpies by 0.08 eV per atom and volumes by 1.9% on average. Its competing phases and elements may have used any of our builds. Put on one zero, their energies agreed within 0.13 meV per atom in nine of ten, but about one magnetic run in fifty ended in another state."}, "notes": ["A learned potential took the relaxation's first steps, and DFT finished it. No distortion of lower symmetry was looked for, except any that an order of spins or orbitals brings, so the crystal may be unstable against one.", "The values with spin–orbit coupling rest on a further run, with no atom moved. All the others leave it out.", "The hull is built from a list of measured and predicted phases of these elements, in the same method. Most of those were relaxed by a learned potential and then loosely by DFT, which in a few left the potential's cell as it was.", "A label such as Sn1 counts that element's sites, in the structure's order.", "The formation energy is relative to grey Sn, trigonal Se and orthorhombic S₈.", "The gap in r²SCAN+rVV10 is typically 20 to 30% too narrow, by our tests."], "values": {"formation_energy_eV_per_atom": -0.494, "energy_above_hull_meV_per_atom": 8, "cohesive_energy_eV_per_atom": 3.64, "band_gap_eV": 1.1, "gap_is_direct": false, "least_direct_gap_eV": 1.12, "density_g_per_cm3": 4.71, "volume_Å3_per_atom": 24.22, "magnetic_order": "none", "formation_energy_with_spin_orbit_eV_per_atom": -0.489, "band_gap_with_spin_orbit_eV": 1.05, "least_direct_gap_with_spin_orbit_eV": 1.05, "dimensions_of_bonding": 2, "is_polar": false, "nearest_neighbours_Å": {"Sn–S": 2.58, "Sn–Se": 2.68}, "neighbours": {"Sn1": "6 S at 2.59 Å [SnS₆ octahedron]", "Sn2": "4 S at 2.58 Å and 2 Se at 2.68 Å [SnS₄Se₂ octahedron]", "Se": "3 Sn at 2.68 Å", "S": "3 Sn (2 at 2.58 and 1 at 2.59 Å)"}, "shortest_distances_of_other_pairs_Å": {"Sn–Sn": 3.7}, "lowest_mixture_of_other_formulas": [{"formula": "SnS2", "space_group": "P-3m1", "share_of_atoms": 0.75, "formation_energy_eV_per_atom": -0.521, "structure_is_from": "the Materials Project"}, {"formula": "SnSe2", "space_group": "P-3m1", "share_of_atoms": 0.25, "formation_energy_eV_per_atom": -0.443, "structure_is_from": "the Materials Project"}], "energy_above_that_mixture_meV_per_atom": 8}, "structure": {"cell": {"a": 7.4, "c": 18.388}, "sites": [["Sn", "3a", 0, 0, 0], ["Sn", "9e", 0.5, 0, 0], ["Se", "6c", 0, 0, 0.2453], ["S", "18h", 0.1662, 0.8338, 0.5879]], "relaxed_in": "r²SCAN+rVV10", "before_relaxation": {"source": "a calculated one from the Alexandria database", "space_group": "R-3m", "cell": {"a": 7.477, "c": 20.39}, "sites": [["Sn", "3a", 0, 0, 0], ["Sn", "9e", 0.5, 0, 0], ["Se", "6c", 0, 0, 0.2526], ["S", "18h", 0.1663, 0.8337, 0.5949]]}}, "notes_on_the_results": {"notes": ["Through its 6 S, Sn1 shares edges with 6 Sn. Through its 2 Se and 4 S, Sn2 shares edges with 6 Sn.", "The strongest bonds, judged by their lengths, form layers, and the shortest contact between those is Se–S at 3.74 Å.", "Another structure of this formula, one from OQMD in space group P-1, is level with the crystal, and has nearly the same volume.", "No moments survive from a start with parallel spins.", "The band gap is indirect, from a point near k = (0.32, 0.32, 0) to Γ. The least direct gap lies at Γ. Here k is in the reciprocal axes of the conventional cell."]}, "run_times": {"relaxation_and_ground_state": ["The learned potential PET-MAD, first guess at the structure, which DFT may not use (12 atoms): 14 s on 4 vCPUs (AMD EPYC).", "r²SCAN+rVV10 single point, 2 runs (12 atoms, 3×3×3 k-mesh): 8 s and 12 s (spin-polarised) on 4 vCPUs (AMD EPYC).", "r²SCAN+rVV10 relaxation (12 atoms, 3×3×3 k-mesh, 7 steps): 19 s on 4 vCPUs (AMD EPYC).", "r²SCAN+rVV10 relaxation (12 atoms, 5×5×5 k-mesh, 4 steps): 8 s on 16 vCPUs (AMD EPYC).", "r²SCAN+rVV10 single point with band energies, 2 runs (12 atoms, 3×3×3 k-mesh): 9 s (bands at 11 k-points) and 15 s (bands at 32 k-points) on 4 vCPUs (AMD EPYC).", "r²SCAN+rVV10+SOC single point with band energies (12 atoms, 3×3×3 k-mesh, bands at 9 k-points): 10 s on 16 vCPUs (AMD EPYC).", "Together these used 9.9 vCPU-minutes."]}}